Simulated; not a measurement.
{"series": "A film of tetragonal (P4mm) KNbO₃ (001), 17 cation planes thick, at the polar bulk's lattice, between Al(001) electrodes", "what_changes": "the film's endings", "about": "These values are gathered from the members' own records, and the series may have further members that aren't given here. A pair of members is compared in the methods that have both. The methods disagree on it if two put it in opposite orders, each by more than any stated margin, and it's otherwise too close to tell if one is within that margin. Signs are counted likewise. A percentage is null where the mean size is within the margin. Agreement between methods doesn't show that they're right.", "quantities": [{"quantity": "the electron barrier at the top electrode, with the polarisation pointing towards it, with HSE06's band edges, in eV", "methods_and_checks": ["Each is a shorted, periodic stack at 0 K, relaxed in r²SCAN+rVV10 in VASP from one domain, with interfaces that the learned potential PET-MAD proposed. The other methods are single points on that structure. The electrodes are strained onto the film, by amounts and in cells that can differ between members. An alloy is one ordered arrangement. A stack with an electrode of pure Fe, Co or Ni has collinear spin, and any other has no spin, even if it's magnetic. A barrier is the distance from the Fermi level to the film's band edge, extrapolated to its outermost cations along the straight line of the electrostatic potential at its middle's atoms, whose slope is the field. In a polar (001) fluorite that line is fitted with a tail from each face, which falls to 31% a plane, so its field is the one that the middle would have without the faces' distortions. The values with HSE06's edges are r²SCAN+rVV10's, moved by HSE06's shift of the edge in the film's bulk, so for one bulk their changes are r²SCAN+rVV10's own. These ideal interfaces miss our marks against measured ones, which are rough, oxidised and full of defects. Our 52 barriers with HSE06's edges are a mean of 0.6 eV (28%) off, counting three that we couldn't calculate as wholly wrong, and their changes between electrodes 0.47 eV (94%), with 71% of signs right. In GaN the Fermi level always came out too near the valence band, by up to 1.2 eV. In our own tests, HSE06 in the whole stack differed from its edges alone by a mean of 0.15 eV, and by up to 0.7 (25%). An electrode twice as thick moved two stacks' barriers by up to 0.07 eV (3%), and Quantum ESPRESSO matched VASP's PBEsol barriers to a mean of 0.01 eV (under 1%). Faces of nearly the same energy can have very different barriers, and the search can miss a lower one. Between HfO₂, Hf₀.₅Zr₀.₅O₂ and ZrO₂ on one electrode, beyond the usual shift between those films, 30% of the barriers differed by over 0.25 eV (14% of their mean), and the worst by 2.5 eV, which can reverse the change on switching. So such a difference may come from the face that was found, and not from the film or electrode."], "members": [{"member": "ending in KO", "note": "It has doubts on a distorted electrode and the k-mesh. ", "HSE06's edges on r²SCAN+rVV10's line-up": -0.17}, {"member": "ending in NbO₂", "note": "It has doubts on the k-mesh. ", "HSE06's edges on r²SCAN+rVV10's line-up": -0.12}]}, {"quantity": "the electron barrier at the top electrode, with the polarisation pointing towards it, in eV", "methods_and_checks": ["Each is a shorted, periodic stack at 0 K, relaxed in r²SCAN+rVV10 in VASP from one domain, with interfaces that the learned potential PET-MAD proposed. The other methods are single points on that structure. The electrodes are strained onto the film, by amounts and in cells that can differ between members. An alloy is one ordered arrangement. A stack with an electrode of pure Fe, Co or Ni has collinear spin, and any other has no spin, even if it's magnetic. A barrier is the distance from the Fermi level to the film's band edge, extrapolated to its outermost cations along the straight line of the electrostatic potential at its middle's atoms, whose slope is the field. In a polar (001) fluorite that line is fitted with a tail from each face, which falls to 31% a plane, so its field is the one that the middle would have without the faces' distortions. These ideal interfaces miss our marks against measured ones, which are rough, oxidised and full of defects. Our 52 barriers with HSE06's edges are a mean of 0.6 eV (28%) off, counting three that we couldn't calculate as wholly wrong, and their changes between electrodes 0.47 eV (94%), with 71% of signs right. In GaN the Fermi level always came out too near the valence band, by up to 1.2 eV. In our own tests, HSE06 in the whole stack differed from its edges alone by a mean of 0.15 eV, and by up to 0.7 (25%). An electrode twice as thick moved two stacks' barriers by up to 0.07 eV (3%), and Quantum ESPRESSO matched VASP's PBEsol barriers to a mean of 0.01 eV (under 1%). Faces of nearly the same energy can have very different barriers, and the search can miss a lower one. Between HfO₂, Hf₀.₅Zr₀.₅O₂ and ZrO₂ on one electrode, beyond the usual shift between those films, 30% of the barriers differed by over 0.25 eV (14% of their mean), and the worst by 2.5 eV, which can reverse the change on switching. So such a difference may come from the face that was found, and not from the film or electrode."], "members": [{"member": "ending in KO", "note": "It has doubts on a distorted electrode and the k-mesh. ", "r²SCAN+rVV10": -0.39, "PBEsol": -0.42, "LDA": -0.42, "RPBE": -0.41, "TASK": -0.37}, {"member": "ending in NbO₂", "note": "It has doubts on the k-mesh. ", "r²SCAN+rVV10": -0.34, "PBEsol": -0.37, "LDA": -0.37, "RPBE": -0.35, "TASK": -0.32}], "agreement": {"all methods": {"on_each_member's_sign": {"agree": 2, "disagree": 0}, "on_each_pair's_order": {"agree": 0, "disagree": 0, "too_close_to_tell": 1}}, "PBEsol against r²SCAN+rVV10": {"on_each_member's_sign": {"agree": 2, "disagree": 0}, "on_each_pair's_order": {"agree": 0, "disagree": 0, "too_close_to_tell": 1}, "mean_absolute_difference_as_percent_of_the_mean_size": 8.2, "mean_absolute_difference_in_changes_between_members_as_percent_of_their_mean_size": null}, "LDA against r²SCAN+rVV10": {"on_each_member's_sign": {"agree": 2, "disagree": 0}, "on_each_pair's_order": {"agree": 0, "disagree": 0, "too_close_to_tell": 1}, "mean_absolute_difference_as_percent_of_the_mean_size": 8.2, "mean_absolute_difference_in_changes_between_members_as_percent_of_their_mean_size": null}, "RPBE against r²SCAN+rVV10": {"on_each_member's_sign": {"agree": 2, "disagree": 0}, "on_each_pair's_order": {"agree": 0, "disagree": 0, "too_close_to_tell": 1}, "mean_difference": -0.015, "mean_absolute_difference_as_percent_of_the_mean_size": 4.1, "mean_absolute_difference_in_changes_between_members_as_percent_of_their_mean_size": null}, "TASK against r²SCAN+rVV10": {"on_each_member's_sign": {"agree": 2, "disagree": 0}, "on_each_pair's_order": {"agree": 0, "disagree": 0, "too_close_to_tell": 1}, "mean_absolute_difference_as_percent_of_the_mean_size": 5.5, "mean_absolute_difference_in_changes_between_members_as_percent_of_their_mean_size": null}}}, {"quantity": "the electron barrier at the top electrode, with the polarisation pointing away from it, with HSE06's band edges, in eV", "methods_and_checks": ["Each is a shorted, periodic stack at 0 K, relaxed in r²SCAN+rVV10 in VASP from one domain, with interfaces that the learned potential PET-MAD proposed. The other methods are single points on that structure. The electrodes are strained onto the film, by amounts and in cells that can differ between members. An alloy is one ordered arrangement. A stack with an electrode of pure Fe, Co or Ni has collinear spin, and any other has no spin, even if it's magnetic. A barrier is the distance from the Fermi level to the film's band edge, extrapolated to its outermost cations along the straight line of the electrostatic potential at its middle's atoms, whose slope is the field. In a polar (001) fluorite that line is fitted with a tail from each face, which falls to 31% a plane, so its field is the one that the middle would have without the faces' distortions. The values with HSE06's edges are r²SCAN+rVV10's, moved by HSE06's shift of the edge in the film's bulk, so for one bulk their changes are r²SCAN+rVV10's own. These ideal interfaces miss our marks against measured ones, which are rough, oxidised and full of defects. Our 52 barriers with HSE06's edges are a mean of 0.6 eV (28%) off, counting three that we couldn't calculate as wholly wrong, and their changes between electrodes 0.47 eV (94%), with 71% of signs right. In GaN the Fermi level always came out too near the valence band, by up to 1.2 eV. In our own tests, HSE06 in the whole stack differed from its edges alone by a mean of 0.15 eV, and by up to 0.7 (25%). An electrode twice as thick moved two stacks' barriers by up to 0.07 eV (3%), and Quantum ESPRESSO matched VASP's PBEsol barriers to a mean of 0.01 eV (under 1%). Faces of nearly the same energy can have very different barriers, and the search can miss a lower one. Between HfO₂, Hf₀.₅Zr₀.₅O₂ and ZrO₂ on one electrode, beyond the usual shift between those films, 30% of the barriers differed by over 0.25 eV (14% of their mean), and the worst by 2.5 eV, which can reverse the change on switching. So such a difference may come from the face that was found, and not from the film or electrode."]}, {"quantity": "the electron barrier at the top electrode, with the polarisation pointing away from it, in eV", "methods_and_checks": ["Each is a shorted, periodic stack at 0 K, relaxed in r²SCAN+rVV10 in VASP from one domain, with interfaces that the learned potential PET-MAD proposed. The other methods are single points on that structure. The electrodes are strained onto the film, by amounts and in cells that can differ between members. An alloy is one ordered arrangement. A stack with an electrode of pure Fe, Co or Ni has collinear spin, and any other has no spin, even if it's magnetic. A barrier is the distance from the Fermi level to the film's band edge, extrapolated to its outermost cations along the straight line of the electrostatic potential at its middle's atoms, whose slope is the field. In a polar (001) fluorite that line is fitted with a tail from each face, which falls to 31% a plane, so its field is the one that the middle would have without the faces' distortions. These ideal interfaces miss our marks against measured ones, which are rough, oxidised and full of defects. Our 52 barriers with HSE06's edges are a mean of 0.6 eV (28%) off, counting three that we couldn't calculate as wholly wrong, and their changes between electrodes 0.47 eV (94%), with 71% of signs right. In GaN the Fermi level always came out too near the valence band, by up to 1.2 eV. In our own tests, HSE06 in the whole stack differed from its edges alone by a mean of 0.15 eV, and by up to 0.7 (25%). An electrode twice as thick moved two stacks' barriers by up to 0.07 eV (3%), and Quantum ESPRESSO matched VASP's PBEsol barriers to a mean of 0.01 eV (under 1%). Faces of nearly the same energy can have very different barriers, and the search can miss a lower one. Between HfO₂, Hf₀.₅Zr₀.₅O₂ and ZrO₂ on one electrode, beyond the usual shift between those films, 30% of the barriers differed by over 0.25 eV (14% of their mean), and the worst by 2.5 eV, which can reverse the change on switching. So such a difference may come from the face that was found, and not from the film or electrode."]}, {"quantity": "the upward polarisation in the film's middle, as a share of the bulk's at the same strain, after relaxing from the upward state", "methods_and_checks": ["Each is a shorted, periodic stack at 0 K, relaxed in r²SCAN+rVV10 in VASP from one domain, with interfaces that the learned potential PET-MAD proposed. The other methods are single points on that structure. The electrodes are strained onto the film, by amounts and in cells that can differ between members. An alloy is one ordered arrangement. A stack with an electrode of pure Fe, Co or Ni has collinear spin, and any other has no spin, even if it's magnetic. The barriers' changes on switching also miss our mark. Eight are a mean of 0.7 eV (130%) from measured ones, which is worse than guessing no change. SrRuO₃'s screening length on BaTiO₃ is 2.1 and 3.4 times two measured ones. An electrode twice as thick moved two stacks' changes by 0.05 eV (14 and 10%). Faces of nearly the same energy can have very different barriers, and the search can miss a lower one. Between HfO₂, Hf₀.₅Zr₀.₅O₂ and ZrO₂ on one electrode, beyond the usual shift between those films, 30% of the barriers differed by over 0.25 eV (14% of their mean), and the worst by 2.5 eV, which can reverse the change on switching. So such a difference may come from the face that was found, and not from the film or electrode."], "members": [{"member": "ending in KO", "note": "It has doubts on a distorted electrode and the k-mesh. ", "r²SCAN+rVV10": 0.46}, {"member": "ending in NbO₂", "note": "It has doubts on the k-mesh. ", "r²SCAN+rVV10": 0.94}]}, {"quantity": "the top electrode's electron barrier with the polarisation pointing away from it, less that with it pointing towards it, in eV", "methods_and_checks": ["Each is a shorted, periodic stack at 0 K, relaxed in r²SCAN+rVV10 in VASP from one domain, with interfaces that the learned potential PET-MAD proposed. The other methods are single points on that structure. The electrodes are strained onto the film, by amounts and in cells that can differ between members. An alloy is one ordered arrangement. A stack with an electrode of pure Fe, Co or Ni has collinear spin, and any other has no spin, even if it's magnetic. A barrier is the distance from the Fermi level to the film's band edge, extrapolated to its outermost cations along the straight line of the electrostatic potential at its middle's atoms, whose slope is the field. In a polar (001) fluorite that line is fitted with a tail from each face, which falls to 31% a plane, so its field is the one that the middle would have without the faces' distortions. A cubic electrode on a perovskite starts from one registry in both polarities, and otherwise each polarity has its own lowest interfaces. A change in their bonding can outweigh the imperfect screening, and reverse the sign. The barriers' changes on switching also miss our mark. Eight are a mean of 0.7 eV (130%) from measured ones, which is worse than guessing no change. SrRuO₃'s screening length on BaTiO₃ is 2.1 and 3.4 times two measured ones. An electrode twice as thick moved two stacks' changes by 0.05 eV (14 and 10%). Faces of nearly the same energy can have very different barriers, and the search can miss a lower one. Between HfO₂, Hf₀.₅Zr₀.₅O₂ and ZrO₂ on one electrode, beyond the usual shift between those films, 30% of the barriers differed by over 0.25 eV (14% of their mean), and the worst by 2.5 eV, which can reverse the change on switching. So such a difference may come from the face that was found, and not from the film or electrode."]}, {"quantity": "the top electrode's effective screening length, in Å", "methods_and_checks": ["Each is a shorted, periodic stack at 0 K, relaxed in r²SCAN+rVV10 in VASP from one domain, with interfaces that the learned potential PET-MAD proposed. The other methods are single points on that structure. The electrodes are strained onto the film, by amounts and in cells that can differ between members. An alloy is one ordered arrangement. A stack with an electrode of pure Fe, Co or Ni has collinear spin, and any other has no spin, even if it's magnetic. A barrier is the distance from the Fermi level to the film's band edge, extrapolated to its outermost cations along the straight line of the electrostatic potential at its middle's atoms, whose slope is the field. In a polar (001) fluorite that line is fitted with a tail from each face, which falls to 31% a plane, so its field is the one that the middle would have without the faces' distortions. The effective screening length is ε₀ times the barrier's change on switching, over the displacement field's. A cubic electrode on a perovskite starts from one registry in both polarities, and otherwise each polarity has its own lowest interfaces. A change in their bonding can outweigh the imperfect screening, and reverse the sign. The barriers' changes on switching also miss our mark. Eight are a mean of 0.7 eV (130%) from measured ones, which is worse than guessing no change. SrRuO₃'s screening length on BaTiO₃ is 2.1 and 3.4 times two measured ones. An electrode twice as thick moved two stacks' changes by 0.05 eV (14 and 10%). Faces of nearly the same energy can have very different barriers, and the search can miss a lower one. Between HfO₂, Hf₀.₅Zr₀.₅O₂ and ZrO₂ on one electrode, beyond the usual shift between those films, 30% of the barriers differed by over 0.25 eV (14% of their mean), and the worst by 2.5 eV, which can reverse the change on switching. So such a difference may come from the face that was found, and not from the film or electrode."]}, {"quantity": "the field along the polarisation, in MV/cm", "methods_and_checks": ["Each is a shorted, periodic stack at 0 K, relaxed in r²SCAN+rVV10 in VASP from one domain, with interfaces that the learned potential PET-MAD proposed. The other methods are single points on that structure. The electrodes are strained onto the film, by amounts and in cells that can differ between members. An alloy is one ordered arrangement. A stack with an electrode of pure Fe, Co or Ni has collinear spin, and any other has no spin, even if it's magnetic. A barrier is the distance from the Fermi level to the film's band edge, extrapolated to its outermost cations along the straight line of the electrostatic potential at its middle's atoms, whose slope is the field. In a polar (001) fluorite that line is fitted with a tail from each face, which falls to 31% a plane, so its field is the one that the middle would have without the faces' distortions. A cubic electrode on a perovskite starts from one registry in both polarities, and otherwise each polarity has its own lowest interfaces. A change in their bonding can outweigh the imperfect screening, and reverse the sign. The barriers' changes on switching also miss our mark. Eight are a mean of 0.7 eV (130%) from measured ones, which is worse than guessing no change. SrRuO₃'s screening length on BaTiO₃ is 2.1 and 3.4 times two measured ones. An electrode twice as thick moved two stacks' changes by 0.05 eV (14 and 10%). Faces of nearly the same energy can have very different barriers, and the search can miss a lower one. Between HfO₂, Hf₀.₅Zr₀.₅O₂ and ZrO₂ on one electrode, beyond the usual shift between those films, 30% of the barriers differed by over 0.25 eV (14% of their mean), and the worst by 2.5 eV, which can reverse the change on switching. So such a difference may come from the face that was found, and not from the film or electrode."]}]}